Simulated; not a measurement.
{"formula": "Ba12SrCa3", "space_group": "P4/mmm", "property": "magnetic moments under pressure", "method": {"name": "r²SCAN, from cells of slightly less and more volume with the shape and atoms relaxed, at 0 K", "program": "dft", "known_error": "In our tests of r²SCAN on three strongly magnetic metals, the net moment's fall with pressure was within 12% of the measured one in two of them, but three times too small in YFe₂, and in 29 crystals whose d ln m/d ln V was 1 or more, another meta-GGA found no magnetic order in half, and typically differed by a factor of two in the rest."}, "caution": "Some of these results are doubtful; see the notes after them.", "values": {"log_moment_slope_with_log_volume": 0.32, "hydrostatic_bulk_modulus_GPa": 9.9}, "structure": {"cell": {"a": 6.94, "c": 20.576}, "sites": [["Ba", "1a", 0, 0, 0], ["Ba", "1b", 0, 0, 0.5], ["Ba", "2g", 0, 0, 0.2522], ["Ba", "4i", 0, 0.5, 0.1292], ["Ba", "4i", 0, 0.5, 0.3762], ["Sr", "1c", 0.5, 0.5, 0], ["Ca", "1d", 0.5, 0.5, 0.5], ["Ca", "2h", 0.5, 0.5, 0.2524]], "relaxed_in": "r²SCAN", "starting_structure": "a calculated one from the Alexandria database"}, "ground_state": {"method": "r²SCAN", "program": "dft", "energy_above_hull_meV_per_atom": 18, "magnetic_order": "ferromagnetic", "kind_of_order_is_decided_in_this_method": false}, "notes_on_the_results": {"notes": ["Those differ slightly, which adds to the error of any difference between the runs, and can by itself fail a check.", "With 2% less and more volume (steps of 0.02 in ln V), and the shape and atoms relaxed, in the same magnetic order, the pressure changes by +0.20 and −0.19 GPa, which is a bulk modulus of 9.9 GPa. Each 1% of volume changes a by 0.37% and c by 0.25%.", "The integral of the spin density's size, which is 0.52 μB per atom, changes by −0.72% when squeezed and by +0.55% when stretched, so d ln m/d ln V is 0.32. The net moment changes by +0.032 and −0.025 μB per formula unit.", "Its elastic constants didn't settle whether the structure is mechanically stable, and these results are for it with its symmetry kept.", "The remaining notes are on the crystal's structure and ground state.", "The magnetic order is undecided, since no order with opposed spins was tried. DFT often gives a metal weak moments that the real one lacks, so this one's may not be real."]}, "run_times": {"this_property": ["r²SCAN relaxation in a fixed cell, 7 runs (16 atoms, 100 k-points, spin-polarised): from 64 s to 6.0 min (both of those: 1 step) on 16 vCPUs, summing to 22 min.", "r²SCAN relaxation in a fixed cell (16 atoms, 100 k-points, spin-polarised, 1 step): 14 min on 16 vCPUs (Intel Xeon).", "Together these used 9.8 vCPU-hours."]}}